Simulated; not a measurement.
{"formula": "Ni3Pd5", "space_group": "Cmmm", "property": "plasma frequency and Fermi velocity", "method": {"name": "r²SCAN", "program": "The DFT code and BoltzTraP2 26.3.1", "known_error": "In our tests on 28 metals, its plasma frequencies missed the measured ones by 13% in the median and were mostly too high, most of all in the magnets Fe and FeSn, at 1.7 and 2.6 times the measured."}, "notes": ["These are the figures of the magnetic order that is given, and can change much with that order.", "The remaining notes are on the crystal's structure and ground state.", "r²SCAN can give a metal moments that are too large, or that the real one lacks, and can choose the wrong order."], "caution": "The crystal's structure or ground state is in some doubt; see the notes after the results.", "structure": {"cell": {"a": 7.379, "b": 7.748, "c": 3.802}, "sites": [["Ni", "2a", 0, 0, 0], ["Ni", "4j", 0, 0.2546, 0.5], ["Pd", "2b", 0.5, 0, 0], ["Pd", "4e", 0.25, 0.25, 0], ["Pd", "4h", 0.2337, 0, 0.5]], "relaxed_in": "r²SCAN", "starting_structure": "a guess, made by putting other elements into another crystal's structure, and relaxing or resizing it with learned potentials"}, "values": {"plasma_frequency_eV": 5.43, "rms_fermi_velocity_1e5_m_per_s": 4.63, "resistivity_times_mean_free_path_1e-16_ohm_m2": 10.3, "lowest_plasma_frequency_eV": 5.3, "highest_plasma_frequency_eV": 5.49, "resistivity_times_mean_free_path_along_best_axis_1e-16_ohm_m2": 9.75, "resistivity_times_mean_free_path_along_worst_axis_1e-16_ohm_m2": 11.4, "spin_polarisation_of_current_percent": 53}, "ground_state": {"method": "r²SCAN", "program": "dft", "energy_above_hull_meV_per_atom": 40, "magnetic_order": "ferromagnetic"}, "notes_on_the_results": {"notes": ["BoltzTraP2 interpolated the bands from 3614 irreducible k-points. The sums over the Fermi surface are at 300 K, without spin–orbit coupling, averaged over domains. The plasma frequency is Drude's, unscreened. All electrons are taken to have one mean free path λ, which isn't calculated. Correlations that make electrons heavier are left out.", "The plasma frequency is 5.49 eV along a, 5.49 along c and 5.30 along b, with a root mean square of 5.43.", "The resistivity times λ is 9.75 × 10⁻¹⁶ Ω m² along c, 9.92 along a and 11.4 along b, with a harmonic mean of 10.3.", "The mean plasma frequency is 4.74 eV for the majority spin and 2.64 eV for the minority spin, which add in squares. In these sums the two spins have 0.13 and 0.59 states per eV and atom, with root-mean-square velocities of 9.64 and 2.49 × 10⁵ m/s. With one relaxation time, the current's spin polarisation is 53%, in favour of the majority spin.", "The remaining notes are on the crystal's structure and ground state.", "Another structure of this formula, one from Alexandria in space group P4/mmm, lies 22 meV per atom below the crystal.", "A distortion to a lower symmetry shifts atoms by up to 0.01 Å, which is averaged out in the structure that is given."]}, "run_times": {"this_property": ["r²SCAN single point with band energies, 17 runs (8 atoms, 784 k-points, spin-polarised): from 1.7 min to 6.9 min (both of those: bands at 452 k-points) on 4 vCPUs (Intel Xeon), summing to 49 min.", "BoltzTraP2, band interpolation and Boltzmann transport, 3 runs (8 atoms, 17 bands): from 41 s (196 irreducible k-points) to 53 s (1,378 irreducible k-points) on 4 vCPUs (AMD EPYC), summing to 2.4 min.", "BoltzTraP2, band interpolation and Boltzmann transport (8 atoms, 17 bands, 3,614 irreducible k-points): 57 s on 32 vCPUs (AMD EPYC).", "Together these used 4.0 vCPU-hours."]}}